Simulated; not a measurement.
{"formula": "Ta2NiS5", "space_group": "Cmcm", "property": "effective masses", "method": {"name": "HSE06 with spin–orbit coupling and without phonons, as the bare bands' conductivity masses, averaged over each edge's carriers at 300 K", "program": "dft"}, "caution": "Some of these results are doubtful; see the notes after them.", "values": {"electron_mass_mₑ": 0.86, "electron_mass_in_the_lightest_direction_mₑ": 0.3, "electron_mass_in_the_heaviest_direction_mₑ": 16, "electron_density_of_states_mass_mₑ": 2.5, "effective_density_of_conduction_states_at_300_K_per_cm3": 9.9e+19, "hole_mass_mₑ": 0.54, "hole_mass_in_the_lightest_direction_mₑ": 0.23, "hole_mass_in_the_heaviest_direction_mₑ": 14, "hole_density_of_states_mass_mₑ": 1.2, "effective_density_of_valence_states_at_300_K_per_cm3": 3.2e+19}, "structure": {"cell": {"a": 3.415, "b": 12.221, "c": 15.107}, "sites": [["Ni", "4c", 0, 0.2003, 0.25], ["Ta", "8f", 0, 0.2777, 0.6092], ["S", "4c", 0, 0.8196, 0.25], ["S", "8f", 0, 0.0862, 0.1368], ["S", "8f", 0, 0.3512, 0.0493]], "relaxed_in": "r²SCAN+rVV10", "starting_structure": "a calculated one from the Materials Project"}, "ground_state": {"method": "r²SCAN+rVV10", "program": "dft", "energy_above_hull_meV_per_atom": 1, "magnetic_order": "none"}, "notes_on_the_results": {"notes": ["Electrons at 300 K, from the DFT code's levels in HSE06, with spin–orbit coupling. The sums are on a k-mesh of 3,168 points, which is filled where there are carriers. HSE06's levels were found at 124 distinct points, and give a gap of 0.45 eV. The electrons lie in one valley at Γ. The valley that holds the edge is spread out in k, with states within 26 meV of the edge up to 0.21 Å⁻¹ from it.", "Over all their valleys, the conductivity mass is 0.30 mₑ along a, 9.38 along b and 16.1 along c, with a harmonic mean of 0.86. Within the layers the mass runs from 0.30 mₑ along a to 16.1 along c, with a harmonic mean of 0.59. The density-of-states mass is 2.50 mₑ, and so the complexity factor is 5.0, which is that mass over the conductivity mass's harmonic mean in all three directions, both unrounded, to the power 3/2. Somewhere among the calculated states within 0.1 eV of the edge, the band meets the next.", "By our limits, HSE06 was made self-consistent on a thinned k-mesh here. In our tests such a mesh left light masses up to 7% off where the direct gap was under 0.8 eV.", "The least direct gap is only 0.45 eV. Light masses often go nearly as that gap, and then share HSE06's error in it. Their mean at 300 K can be well above the mass at the edge itself.", "Holes at 300 K, from the DFT code's levels in HSE06, with spin–orbit coupling. The sums are on a k-mesh of 4,608 points, which is filled where there are carriers. HSE06's levels were found at 134 distinct points, and give a gap of 0.45 eV. The holes lie in one valley at Γ. The valley that holds the edge is spread out in k, with states within 26 meV of the edge up to 0.21 Å⁻¹ from it.", "Over all their valleys, the conductivity mass is 0.23 mₑ along a, 0.89 along c and 14.1 along b, with a harmonic mean of 0.54. Within the layers the mass runs from 0.23 mₑ along a to 0.89 along c, with a harmonic mean of 0.37. The density-of-states mass is 1.19 mₑ, and so the complexity factor is 3.3, which is that mass over the conductivity mass's harmonic mean in all three directions, both unrounded, to the power 3/2. Among the calculated states within 0.1 eV of the edge, the next band lies at least 0.19 eV lower at the same wavevector.", "The remaining notes are on the crystal's structure and ground state.", "The ground state's bands, in r²SCAN+rVV10, touch or overlap only slightly, and that functional can close a real gap."], "on_the_method": {"known_error": "We have no test on so narrow a gap, and in our tests on 15 crystals without moments and with gaps over 1 eV, HSE06's electron masses were typically 10% from the measured ones, while holes' are less sure."}}, "run_times": {"this_property": ["HSE06 single point with band energies, 2 runs (16 atoms, 54 k-points): 37 s (bands at 4 k-points) and 41 s (bands at 5 k-points) on 16 vCPUs (AMD EPYC).", "HSE06 single point (16 atoms, 54 k-points): 2.1 min on 16 vCPUs (AMD EPYC).", "r²SCAN single point with band energies, 2 runs (16 atoms, 20 k-points, bands at 59 k-points): 10 to 12 s each on 16 vCPUs (AMD EPYC).", "HSE06+SOC single point with band energies, 42 runs (16 atoms, 24 k-points): from 99 s (bands at 1 k-point) to 5.0 min (bands at 8 k-points) on 32 vCPUs (AMD EPYC), summing to 1.8 h.", "Together these used 58 vCPU-hours."]}}